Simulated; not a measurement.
{"formula": "EuGaSn", "space_group": "P6_3/mmc", "property": "Mössbauer parameters", "of": {"nucleus": "151Eu"}, "method": {"name": "r²SCAN", "program": "dft", "known_error": "In our tests its isomer shifts missed 26 measured ones by 1.3 mm/s on average, of a range of 14."}, "notes": ["The parameters are for atoms at rest. Velocities are for the γ ray of 21.54 keV. The coupling is eQVzz, for the ground level's tabulated quadrupole moment Q of +903 mb (Stone, IAEA, INDC(NDS)-0833, 2021). A site's number counts its element's sites in the structure's order.", "The isomer shift is against EuF₃, from the density at the nucleus by a straight line that is fitted to the measured shifts of 26 sites. It spreads the shifts of Eu(II) about half as widely again as they are measured. For Eu(III) it has held only in oxides and a fluoride. Beside Cl and Br, r²SCAN left that ion partly divalent, and its shift 4 mm/s too low. We haven't compared this nucleus's calculated couplings with measured ones.", "Spin–orbit coupling is left out, which can move the gradients at and beside Eu and Sn. In our tests it moved some heavy elements' by next to nothing, and Bi's in Bi₂Se₃ by over half.", "The gradients are those of the magnetic state, whose order, uneven filling of the orbitals or slight distortion can give a site a gradient or an asymmetry that the structure's symmetry forbids.", "In a metal, Eu that is really trivalent or of intermediate valence can come out too nearly divalent, with a shift that is several mm/s too low.", "The remaining notes are on the crystal's structure and ground state.", "r²SCAN puts Eu's filled 4f levels too high, which narrows the gap of a compound of divalent Eu or closes it, and its volume can be 5% too small.", "A non-collinear magnetic order, of which none was calculated, may be lower.", "r²SCAN can choose the wrong magnetic order in a metal."], "caution": "The crystal's structure or ground state is in some doubt; see the notes after the results.", "structure": {"cell": {"a": 4.517, "c": 18.171}, "sites": [["Eu", "2a", 0, 0, 0], ["Eu", "2b", 0, 0, 0.25], ["Ga", "4f", "1/3", "2/3", 0.1624], ["Sn", "4f", "1/3", "2/3", 0.6155]], "relaxed_in": "r²SCAN", "starting_structure": "a measured one from the Crystallography Open Database"}, "values": {"sites": {"Eu1": {"isomer_shift_mm_per_s": -11.6, "quadrupole_coupling_mm_per_s": 4.09, "Vzz_1e21_V_per_m2": 3.26, "asymmetry": 0.03, "Vzz_axis": "along c"}, "Eu2": {"isomer_shift_mm_per_s": -9.8, "quadrupole_coupling_mm_per_s": 5.32, "Vzz_1e21_V_per_m2": 4.23, "asymmetry": 0.0, "Vzz_axis": "along c"}}, "mean_isomer_shift_mm_per_s": -10.7}, "ground_state": {"method": "r²SCAN", "program": "dft", "energy_above_hull_meV_per_atom": 0, "magnetic_order": "antiferromagnetic", "kind_of_order_is_decided_in_this_method": false}, "notes_on_the_results": {"notes": ["No hyperfine field is given, since in our tests at Eu and Gd its contact part was 3 to 8 times the whole measured field.", "The remaining notes are on the crystal's structure and ground state.", "The magnetic order is undecided, since the lowest states are too close to rank with confidence.", "Spin–orbit coupling takes the ground state's density of states at the Fermi level from 0.22 to 0.34 per eV per atom."]}, "run_times": {"this_property": ["r²SCAN single point with electric field gradients, 2 runs (24 atoms, spin-polarised): 4.2 min (140 k-points) and 6.3 min (294 k-points) on 16 vCPUs (AMD EPYC)."]}}